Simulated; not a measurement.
{"material": "amorphous HfAl₂O₅", "defect": "O vacancy", "method": "These results are calculated by density functional theory, in the hybrid HSE06 unless a key names another functional. The film is modelled by 6 periodic cells, with no surface, which were chosen from 8 for a low energy and a wide gap. First the learned potential PET-MAD-S 1.6 quenched them from the melt at about 70 K/ps, with springs to keep hot anions from pairing. r²SCAN then aged each by keeping whichever of over 100 local disturbances lowered it, and r²SCAN+rVV10 relaxed it to zero stress. Plain r²SCAN then relaxed its atoms once more. Each site is a random O atom of a cell. The film only relaxes about the defect, and isn't melted or annealed with it. The search can move the defect by a bond or more, and to another place at each charge. Our plane-wave PAW DFT code relaxed each charge at fixed volume and spin, first in r²SCAN (500 eV) from distorted starts and from the neighbouring charges' structures, and then in HSE06 (450 eV) from the best of those, at the k-point (¼, ¼, ¼), with Γ too for the band edges. Spin–orbit coupling and zero-point motion are left out. Charged cells have Kumagai and Oba's correction, and vertical levels that of Gake et al., both in our own code, with the film's dielectric constants from perturbation theory in r²SCAN, at Γ in one to three of its cells.", "known_error": "In our tests, mostly on vacancies, H and main-group guests in oxides and nitrides, a site's thermodynamic level in HSE06 moved by 0.05 eV in VASP at the same structures (root mean square), by 0.2 in a cell four times as large, and by 0.2 with 60% more starts, which moved a mean of six sites by 0.1. Most hardly moved, and a few by 1 eV or more. Those starts moved HSE06's vertical levels by 0.4 eV, and formation energies in both HSE06 and r²SCAN by 0.2, apart from two sites in Si₃N₄. Where we compared them, HSE06's gaps of such cells lay from about 1.5 eV under measured ones (SiO₂ and AlN) to about 1 over (Nb₂O₅), so whether a level near an edge is in a real film's gap isn't settled.", "check_against_measurements": "In HSE06, eleven vertical levels in amorphous oxides were 0.9 eV from measured absorption, photoemission and detrapping energies (root mean square), which misses our bar of 0.6, though an absorption also has the attraction that these leave out. The error in a change was 1.2 eV, against 2.1 for predicting none. HSE06's thermodynamic levels in two silicate glasses failed against redox potentials in melts: under 80% of pairs were in order, and changes were worse than predicting none. A melt compensates each charge and these cells don't, and the errors follow the defect's charge, by about 1 eV for each unit.", "definitions": "A level is the Fermi level at which two relaxed charges are equal in energy, whatever barrier lies between them. A vertical level keeps the atoms of its first charge, and has no attraction between electron and hole. Each method's edges are its own highest filled and lowest empty levels of the same cell with nothing added. They can be tail states, and they and the film's own traps can lie on the miscoordinated atoms that a fast quench leaves. U is the level at which a charge gains an electron less that at which it loses one. It is given only at sites where every carrier is on or beside the defect, so its mean needn't be the difference of the mean levels. A carrier counts as spread if under about half of it lies in a sphere of 15 atoms' volume. So small a cell can't hold a shallow, hydrogen-like state. A state with no unpaired electron is spin-restricted. Each method has its own state of each charge, which is the lowest that it found, except that one with a spread carrier has to be 0.7 eV lower to count, and one with a carrier trapped elsewhere 0.5 eV. Charges that weren't tried can be lower, as the film itself can trap further carriers. A bond is any contact within 0.45 Å of the covalent radii's sum that no third atom bridges at over 80°. Formation energies have the Fermi level at the method's own valence edge, and exchange atoms with O₂ molecules. They leave out what the glass itself gained, where undoing the defect shows a gain. That as first relaxed is of the vacancy where it was made, with no search. An atom's spin or share is that in its Voronoi cell.", "charges_tried": ["+2", "+1", "0", "−1", "−2"], "site": "4 of 12", "place_angstrom": [8.52, 10.3, 2.91], "bonds_of_the_O_that_was_there_in_r2scan": "Al at 1.75, Hf at 2.03, Hf at 2.27 Å", "the_host_cells_atoms_by_number_of_bonds_in_r2scan": {"Al": {"4": 11, "5": 14, "6": 3}, "Hf": {"5": 1, "6": 5, "7": 7, "8": 1}, "O": {"3": 56, "4": 14}}, "structure_before_relaxing_made_from_the_r2scan_host": {"lattice_angstrom": [[10.934, -0.14, -0.253], [-0.141, 10.723, 0.307], [-0.256, 0.307, 10.741]], "positions_angstrom": {"Al1": [0.9, 2.64, 5.91], "Al2": [6.84, 1.38, 4.79], "Al3": [3.0, 7.56, 7.32], "Al4": [10.13, 5.94, 3.9], "Al5": [8.46, 6.09, 8.1], "Al6": [3.9, 10.09, 0.85], "Al7": [1.89, 6.0, 2.63], "Al8": [7.35, 5.9, 5.12], "Al9": [3.39, 3.3, 1.44], "Al10": [8.33, 7.01, 1.86], "Al11": [2.04, 9.38, 3.43], "Al12": [5.08, 3.22, 9.23], "Al13": [4.95, 5.26, 10.71], "Al14": [5.94, 6.22, 2.27], "Al15": [8.97, 0.22, 1.01], "Al16": [9.82, 8.04, 5.86], "Al17": [10.55, 1.04, 7.69], "Al18": [1.89, 9.73, 9.58], "Al19": [10.2, 8.96, 8.16], "Al20": [4.28, 7.53, 0.59], "Al21": [4.8, 0.83, 2.6], "Al22": [3.01, 4.69, 5.43], "Al23": [5.06, 3.91, 3.64], "Al24": [5.84, 6.25, 7.98], "Al25": [6.7, 0.94, -0.03], "Al26": [0.56, 5.75, 6.93], "Al27": [4.24, 2.04, 6.36], "Al28": [8.37, 3.32, 3.87], "Hf29": [4.0, 7.22, 4.4], "Hf30": [5.2, 9.39, 6.72], "Hf31": [0.33, 3.38, 2.32], "Hf32": [2.12, 2.41, 9.11], "Hf33": [7.44, 0.82, 7.65], "Hf34": [1.56, 6.05, 10.22], "Hf35": [10.25, 0.5, 3.95], "Hf36": [8.27, 3.82, 0.59], "Hf37": [10.69, 8.16, 0.79], "Hf38": [6.69, 8.68, 10.14], "Hf39": [0.94, 0.61, 0.81], "Hf40": [10.09, 3.58, 8.93], "Hf41": [7.44, 9.19, 4.22], "Hf42": [1.86, 10.45, 6.56], "O43": [3.47, 10.21, 2.67], "O44": [1.66, 6.58, 8.1], "O45": [9.22, 10.41, 8.23], "O46": [0.13, 1.85, 9.86], "O47": [1.21, 11.11, 8.51], "O48": [4.93, 4.64, 1.82], "O49": [6.63, 3.05, 3.89], "O50": [6.11, 0.31, 3.58], "O51": [8.25, 7.4, 5.01], "O52": [1.39, 4.44, 6.02], "O53": [7.1, 5.65, 6.84], "O54": [1.16, 10.37, 4.58], "O55": [1.91, 2.19, 1.54], "O56": [6.97, 10.4, 6.09], "O57": [7.01, 7.81, 2.64], "O58": [2.44, 1.8, 5.98], "O59": [3.19, 5.27, 3.77], "O60": [5.22, 0.73, 0.87], "O61": [6.11, 3.84, 10.69], "O62": [9.22, 3.45, 2.39], "O63": [10.06, 10.07, 0.39], "O64": [6.19, 1.78, 9.06], "O65": [8.75, 7.68, 0.3], "O66": [9.27, 7.61, 7.56], "O67": [0.29, 8.8, 9.83], "O68": [1.02, 6.71, 1.07], "O69": [3.43, 6.35, 10.47], "O70": [-0.01, 1.0, 6.14], "O71": [8.74, 4.92, 4.53], "O72": [2.76, 9.15, 8.17], "O73": [6.19, 1.91, 6.39], "O74": [0.29, 9.06, 6.97], "O75": [4.41, 7.23, 2.35], "O76": [7.53, 10.19, 0.2], "O77": [0.53, 2.8, 7.7], "O78": [6.3, 9.81, 8.47], "O79": [2.5, 0.6, 10.35], "O80": [4.18, 0.24, 6.24], "O81": [8.42, 4.79, 9.39], "O82": [3.49, 6.19, 6.14], "O83": [5.21, 9.02, 0.2], "O84": [3.61, 3.36, 10.44], "O85": [7.11, 7.07, 8.9], "O86": [5.04, 4.98, 8.83], "O87": [10.49, 1.15, 1.88], "O88": [10.36, 3.62, 0.23], "O89": [-0.1, 6.77, 5.61], "O90": [3.15, 8.67, 5.77], "O91": [0.32, 2.59, 4.22], "O92": [8.98, 2.14, 7.96], "O93": [8.61, 1.71, 4.59], "O94": [10.08, 5.15, 7.61], "O95": [7.62, 5.42, 1.79], "O96": [0.99, 9.52, 2.05], "O97": [8.11, 1.76, 0.65], "O98": [5.64, 8.34, 5.02], "O99": [4.2, 2.47, 2.83], "O100": [4.32, 3.54, 5.32], "O101": [2.15, 4.62, 1.44], "O102": [9.31, 9.54, 5.07], "O103": [4.77, 7.62, 7.74], "O104": [9.88, 7.18, 2.62], "O105": [5.92, 6.62, 0.36], "O106": [5.86, 5.68, 4.08], "O107": [2.15, 7.62, 3.52], "O108": [1.23, 4.25, 9.55], "O109": [3.85, 2.57, 8.04], "O110": [0.46, 5.19, 3.32], "O111": [2.63, 8.92, 11.02]}}, "gap_in_hse06_ev": 5.54, "gap_in_r2scan_ev": 4.41, "levels": [{"charges": "+2/+1", "above_valence_edge_in_hse06_ev": 4.17, "below_conduction_edge_in_hse06_ev": 1.37, "above_valence_edge_in_r2scan_ev": 3.26}, {"charges": "+1/0", "above_valence_edge_in_hse06_ev": 3.93, "below_conduction_edge_in_hse06_ev": 1.61, "above_valence_edge_in_r2scan_ev": 3.14}, {"charges": "0/−1", "above_valence_edge_in_hse06_ev": 4.88, "below_conduction_edge_in_hse06_ev": 0.66, "above_valence_edge_in_r2scan_ev": 4.0, "notes_on_hse06": ["Here a carrier lies mainly on the film's atoms beyond the defect's first neighbours at charge −1, in a trap that the film has anyway or that the defect made, or the defect has moved."]}, {"charges": "−1/−2", "above_valence_edge_in_hse06_ev": 5.27, "below_conduction_edge_in_hse06_ev": 0.26, "above_valence_edge_in_r2scan_ev": 4.43, "notes_on_hse06": ["Here a carrier lies mainly on the film's atoms beyond the defect's first neighbours at charge −1 and −2, in a trap that the film has anyway or that the defect made, or the defect has moved."]}, {"charges": "+2/0", "above_valence_edge_in_hse06_ev": 4.05, "below_conduction_edge_in_hse06_ev": 1.49, "above_valence_edge_in_r2scan_ev": 3.2}], "vertical_levels": [{"from_charge": "+2", "to_charge": "+1", "above_valence_edge_in_hse06_ev": 5.53, "below_conduction_edge_in_hse06_ev": 0.0}, {"from_charge": "+1", "to_charge": "+2", "above_valence_edge_in_hse06_ev": 2.33, "below_conduction_edge_in_hse06_ev": 3.21}, {"from_charge": "+1", "to_charge": "0", "above_valence_edge_in_hse06_ev": 5.36, "below_conduction_edge_in_hse06_ev": 0.17}, {"from_charge": "0", "to_charge": "+1", "above_valence_edge_in_hse06_ev": 2.23, "below_conduction_edge_in_hse06_ev": 3.31}], "u_by_charge_in_hse06_ev": {"+1": -0.24}, "neutral_formation_energy_as_first_relaxed_in_hse06_ev": 6.11, "neutral_formation_energy_as_first_relaxed_in_r2scan_ev": 6.39, "states_in_hse06": [{"charge": "+2", "unpaired_electrons": 0, "lowest_of_the_charges_tried_at_fermi_levels": "below 4.05 eV", "formation_energy_in_hse06_ev": -1.98, "formation_energy_in_r2scan_ev": -0.02, "correction_included_in_hse06_ev": 0.4, "O_atoms_that_moved_over_1.2_angstrom_and_may_have_moved_the_defect": 1, "unpaired_electrons_tried_in_either_method": [0], "starts": {"HSE06": 1, "r²SCAN": 10}, "largest_force_ev_per_angstrom": 0.052, "relaxed_positions_of_atoms_that_moved_over_0.15_angstrom": {"Al8": [7.34, 6.12, 5.11], "Al15": [8.96, 0.19, 1.22], "Al16": [9.82, 7.8, 6.01], "Hf35": [10.37, 0.7, 3.97], "Hf41": [7.18, 9.24, 4.11], "O51": [8.31, 7.73, 5.08], "O56": [7.09, 10.36, 5.98], "O71": [8.68, 5.1, 4.49], "O72": [2.59, 9.09, 8.12], "O74": [-0.01, 9.19, 6.79], "O76": [7.47, 10.11, 0.52], "O97": [8.06, 1.72, 0.86], "O102": [8.76, 10.22, 3.25]}}, {"charge": "+1", "unpaired_electrons": 1, "carriers": "on or beside the defect", "formation_energy_in_hse06_ev": 2.18, "formation_energy_in_r2scan_ev": 3.24, "correction_included_in_hse06_ev": 0.07, "O_atoms_that_moved_over_1.2_angstrom_and_may_have_moved_the_defect": 1, "atoms_with_most_spin": [{"atom": "Al16", "spin": 0.25, "from_where_the_vacancy_was_made_angstrom": 4.0, "bonds": "O at 1.79, O at 1.80, O at 1.82, O at 1.82 Å"}, {"atom": "Hf35", "spin": 0.19, "from_where_the_vacancy_was_made_angstrom": 2.4, "bonds": "O at 2.04, O at 2.10, O at 2.14, O at 2.14, O at 2.18, O at 2.18 Å"}, {"atom": "Hf41", "spin": 0.17, "from_where_the_vacancy_was_made_angstrom": 2.1, "bonds": "O at 2.03, O at 2.09, O at 2.10, O at 2.11, O at 2.20, O at 2.28 Å"}], "unpaired_electrons_tried_in_either_method": [1], "starts": {"HSE06": 1, "r²SCAN": 20}, "largest_force_ev_per_angstrom": 0.034, "relaxed_positions_of_atoms_that_moved_over_0.15_angstrom": {"O51": [8.26, 7.56, 5.05], "O74": [0.17, 9.14, 6.9], "O76": [7.5, 10.16, 0.36], "O102": [8.68, 10.25, 3.08]}}, {"charge": "0", "unpaired_electrons": 0, "carriers": "on or beside the defect", "lowest_of_the_charges_tried_at_fermi_levels": "above 4.05 eV and below 4.88 eV", "formation_energy_in_hse06_ev": 6.11, "formation_energy_in_r2scan_ev": 6.39, "shortest_new_or_shortened_unbridged_contacts_between_the_films_cations": ["Al15–Hf41 at 3.24 Å"], "unpaired_electrons_tried_in_either_method": [0, 2], "starts": {"HSE06": 1, "r²SCAN": 29}, "largest_force_ev_per_angstrom": 0.031, "relaxed_positions_of_atoms_that_moved_over_0.15_angstrom": {"Al15": [8.81, 0.05, 1.26], "O63": [9.96, 10.08, 0.51], "O97": [8.07, 1.7, 0.78], "O102": [9.32, 9.53, 4.84]}}, {"charge": "−1", "unpaired_electrons": 1, "carriers": "some trapped elsewhere in the film", "lowest_of_the_charges_tried_at_fermi_levels": "above 4.88 eV and below 5.27 eV", "formation_energy_in_hse06_ev": 10.99, "formation_energy_in_r2scan_ev": 10.39, "correction_included_in_hse06_ev": 0.2, "shortest_new_or_shortened_unbridged_contacts_between_the_films_cations": ["Al15–Hf41 at 3.22 Å"], "atoms_with_most_spin": [{"atom": "Hf34", "spin": 0.36, "from_where_the_vacancy_was_made_angstrom": 7.2, "bonds": "O at 1.96, O at 1.96, O at 2.05, O at 2.28, O at 2.29 Å"}, {"atom": "Hf37", "spin": 0.14, "from_where_the_vacancy_was_made_angstrom": 3.8, "bonds": "O at 2.04, O at 2.06, O at 2.08, O at 2.09, O at 2.09, O at 2.26 Å"}], "other_minima": [{"uncorrected_energy_over_this_in_hse06_ev": 0.59, "unpaired_electrons": 1, "carriers": "on or beside the defect"}], "unpaired_electrons_tried_in_either_method": [1], "starts": {"HSE06": 4, "r²SCAN": 23}, "largest_force_ev_per_angstrom": 0.027, "relaxed_positions_of_atoms_that_moved_over_0.15_angstrom": {"Al15": [8.79, 0.04, 1.28], "Hf39": [0.8, 0.56, 0.8], "O63": [9.93, 10.01, 0.59], "O67": [0.26, 9.07, 9.83], "O68": [1.2, 6.79, 1.22], "O97": [8.06, 1.71, 0.79], "O102": [9.33, 9.53, 4.84]}}, {"charge": "−2", "unpaired_electrons": 0, "carriers": "some trapped elsewhere in the film", "lowest_of_the_charges_tried_at_fermi_levels": "above 5.27 eV", "formation_energy_in_hse06_ev": 16.27, "formation_energy_in_r2scan_ev": 14.82, "correction_included_in_hse06_ev": 0.62, "O_atoms_that_moved_over_1.2_angstrom_and_may_have_moved_the_defect": 1, "trapped_pairs": [{"what": "a pair of electrons", "mainly_on": [{"atom": "Hf34", "share": 0.23, "from_where_the_vacancy_was_made_angstrom": 7.2, "bonds": "O at 1.98, O at 1.98, O at 2.05, O at 2.22, O at 2.45 Å"}, {"atom": "Hf37", "share": 0.22, "from_where_the_vacancy_was_made_angstrom": 3.9, "bonds": "O at 2.04, O at 2.08, O at 2.10, O at 2.12, O at 2.16, O at 2.32 Å"}, {"atom": "Al19", "share": 0.11, "from_where_the_vacancy_was_made_angstrom": 5.9, "bonds": "O at 1.78, O at 1.80, O at 1.81, O at 1.83 Å"}]}], "unpaired_electrons_tried_in_either_method": [0], "starts": {"HSE06": 1, "r²SCAN": 20}, "largest_force_ev_per_angstrom": 0.033, "relaxed_positions_of_atoms_that_moved_over_0.15_angstrom": {"Al9": [3.26, 3.2, 1.4], "Al15": [8.96, 0.31, 1.17], "Al18": [2.02, 9.91, 9.54], "Al19": [10.26, 8.87, 8.33], "Al25": [6.76, 0.66, -0.13], "Hf34": [1.4, 6.09, 10.22], "Hf37": [10.69, 8.02, 0.6], "Hf39": [0.82, 0.45, 0.65], "O46": [0.08, 1.78, 9.73], "O47": [1.43, 11.28, 8.4], "O55": [1.82, 2.08, 1.41], "O63": [9.84, 10.01, 0.55], "O67": [0.35, 9.57, 9.99], "O68": [1.2, 6.78, 1.21], "O76": [8.4, 10.42, 3.03], "O101": [2.05, 4.51, 1.53], "O111": [2.73, 9.01, 10.95]}}]}